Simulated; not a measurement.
{"formula": "CsCdBi", "space_group": "P4/nmm", "property": "band gap", "method": {"name": "HSE06, without phonons or spin–orbit coupling, but for the values that name the coupling", "program": "dft", "known_error": "In our tests HSE06 closed several narrow gaps, of up to 0.3 eV, and an optical one of 0.75 eV. A zero can also be false where the real crystal has a lower symmetry."}, "structure": {"origin_choice": 2, "cell": {"a": 5.041, "c": 8.94}, "sites": [["Cs", "2c", 0.25, 0.25, 0.3441], ["Cd", "2a", 0.75, 0.25, 0], ["Bi", "2c", 0.25, 0.25, 0.8086]], "relaxed_in": "r²SCAN+rVV10", "starting_structure": "a calculated one from the Open Quantum Materials Database"}, "values": {"band_gap_eV": 0.0, "band_gap_with_spin_orbit_eV": 0.0}, "ground_state": {"method": "r²SCAN+rVV10", "program": "dft", "energy_above_hull_meV_per_atom": 0, "band_gap_eV": 0.0, "band_gap_with_spin_orbit_eV": 0.0, "magnetic_order": "none"}, "notes_on_the_results": {"notes": ["The valence and conduction bands overlap, by at least 0.10 eV.", "When HSE06 is made self-consistent with spin–orbit coupling, any gap is still under 0.05 eV.", "The remaining notes are on the crystal's structure and ground state.", "An estimate puts this formula's other structure higher. It rests on a stored DFT result in the DFT code's r²SCAN, shifted by a fit to the scale of the DFT code's r²SCAN+rVV10. Only the shift depends on a structure that a learned potential relaxed.", "Spin–orbit coupling takes the ground state's density of states at the Fermi level from 0.12 to 0.09 per eV per atom."]}, "run_times": {"this_property": ["HSE06 single point with band energies (6 atoms, 64 k-points, bands at 4 k-points): 25 s on 16 vCPUs (Intel Xeon).", "HSE06+SOC single point with band energies (6 atoms, 64 k-points, bands at 2 k-points): 4.0 min on 16 vCPUs (Intel Xeon).", "Together these used 70 vCPU-minutes."]}}